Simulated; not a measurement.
{"formula": "Mo2Ni5Pt2", "space_group": "C2/m", "property": "plasma frequency and Fermi velocity", "method": {"name": "r²SCAN", "program": "The DFT code and BoltzTraP2 26.3.1", "known_error": "In our tests on 28 metals, its plasma frequencies missed the measured ones by 13% in the median and were mostly too high, most of all in the magnets Fe and FeSn, at 1.7 and 2.6 times the measured."}, "notes": ["BoltzTraP2 interpolated the bands from 1405 irreducible k-points. The sums over the Fermi surface are at 300 K, without spin–orbit coupling. The plasma frequency is Drude's, unscreened. All electrons are taken to have one mean free path λ, which isn't calculated. Correlations that make electrons heavier are left out."], "values": {"plasma_frequency_eV": 2.85, "rms_fermi_velocity_1e5_m_per_s": 1.98, "resistivity_times_mean_free_path_1e-16_ohm_m2": 13.3, "lowest_plasma_frequency_eV": 2.2, "highest_plasma_frequency_eV": 3.4, "resistivity_times_mean_free_path_along_best_axis_1e-16_ohm_m2": 9.53, "resistivity_times_mean_free_path_along_worst_axis_1e-16_ohm_m2": 20.9}, "structure": {"cell": {"a": 11.074, "b": 3.718, "c": 5.849, "beta": 108.95}, "sites": [["Mo", "4i", 0.4362, 0, 0.6791], ["Ni", "2a", 0, 0, 0], ["Ni", "4i", 0.2173, 0, 0.3305], ["Ni", "4i", 0.3375, 0, 0.9922], ["Pt", "4i", 0.1149, 0, 0.6755]], "relaxed_in": "r²SCAN", "starting_structure": "a calculated one from the Alexandria database"}, "ground_state": {"method": "r²SCAN", "program": "dft", "energy_above_hull_meV_per_atom": 95, "magnetic_order": "none"}, "notes_on_the_results": {"notes": ["The plasma frequency is 3.40 eV along b, 2.83 at 18° from [10−1] and 2.20 at 17° from [101], with a root mean square of 2.85. On their own k-mesh, these sums have 1.01 states per eV and atom at the Fermi level.", "The resistivity times λ is 9.53 × 10⁻¹⁶ Ω m² along b, 13.7 at 18° from [10−1] and 20.9 at 18° from [101], with a harmonic mean of 13.3."]}, "run_times": {"this_property": ["r²SCAN single point with band energies, 6 runs (9 atoms, 432 k-points): from 15 s (bands at 320 k-points) to 33 s (bands at 702 k-points) on 16 vCPUs, summing to 2.5 min.", "BoltzTraP2, band interpolation and Boltzmann transport, 3 runs (9 atoms, 8 bands): from 5 s (195 irreducible k-points) to 12 s (1,405 irreducible k-points) on 4 vCPUs (AMD EPYC), summing to 23 s.", "Together these used 41 vCPU-minutes."]}}